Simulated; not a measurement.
{"formula": "YFeSb2", "space_group": "P4/nmm", "property": "orbital make-up of the electronic states", "method": {"name": "r²SCAN, with Löwdin's projections of the states", "program": "our DFT code", "known_error": "In our tests on 61 crystals, our DFT code and VASP agreed within 0.05 eV on a centre and 1 point on a share nine times in ten, but another choice of orbitals often changes a share by 10 to 60% of itself, and typically moves a centre by 0.1 eV, or by 0.3 for an early metal's d and 0.7 for a metal's p."}, "notes": ["Our DFT code projects the states on free atoms' orbitals, made orthogonal by Löwdin's method, and our own script averages over energy, so counts and shares are approximate.", "A shell's centre is the mean energy of the middle 80% of its filled states, over all its element's atoms, and its marks are the means around their 10% and 90% points. Its count includes its share of the bonds, so a formally empty shell has one too.", "Energies are from the Fermi level, and states are counted down to −12 eV, or −17 for Y 4d, Sb 5s and Sb 5p. A shell may have gaps between its marks, so its centre is a mean and needn't be a level. Weight in a distant band can pull a mark far out, and the centre too.", "Densities of states are of both spins, and are converged to about 5%, except beside narrow peaks and in dips. Those at the Fermi level are averaged over about 0.1 eV, so beside a steep edge they take in its tail.", "The rest of the states lies in shells that aren't named, such as most elements' outer s, or in no orbital, as between the atoms. Most metals' empty p shells aren't projected on, so their neighbours' counts and shares take in part of that weight.", "The d shell of Y is wide enough to take in part of the neighbours' states, so its weight in the filled states and at the Fermi level can be too high.", "These states are calculated without spin–orbit coupling, which would split Sb 5p.", "The remaining notes are on the crystal's structure and ground state.", "r²SCAN puts the magnetic metals Cr, Fe and Co too low in energy beside many of their compounds, so one that has been made can seem unstable, most of all where that element is among its competing phases.", "In square sheets of Fe in tetrahedra, r²SCAN gives moments that are too large, and often a gap. Real crystals with such sheets are mostly metals, with smaller moments or, as in FeSe and LiFeAs, no magnetic order.", "r²SCAN can give a metal moments that are too large, or that the real one lacks, and can choose the wrong order."], "caution": "The crystal's structure or ground state is in some doubt; see the notes after the results.", "values": {"filled_shells": {"Y 4d": {"electrons_per_atom": 2.2, "centre_eV": -2.76, "lower_mark_eV": null, "upper_mark_eV": -0.7}, "Fe 3d": {"electrons_per_atom": 6.7, "centre_eV": -2.91, "lower_mark_eV": -4.4, "upper_mark_eV": -0.7}, "Sb 5s": {"electrons_per_atom": 1.6, "centre_eV": -9.81, "lower_mark_eV": -11.7, "upper_mark_eV": -5.2}, "Sb 5p": {"electrons_per_atom": 3.7, "centre_eV": -3.32, "lower_mark_eV": -6.2, "upper_mark_eV": -1.1}}, "states_at_the_fermi_level_per_eV_per_atom": 0.35, "mean_states_per_eV_per_atom_in_ranges_from_the_fermi_level": {"−1.5 to 0 eV": 0.61, "−0.3 to 0 eV": 0.42, "0 to 0.3 eV": 0.26, "0 to 1.5 eV": 0.61}, "shares_at_the_fermi_level_percent": {"Fe 3d": 50, "Sb 5p": 28, "Y 4d": 13, "Sb 5s": 4, "the rest": 5}, "states_at_the_fermi_level_per_eV_per_atom_of_its_element": {"Y 4d": 0.18, "Fe 3d": 0.69, "Sb 5s": 0.027, "Sb 5p": 0.2}}, "structure": {"origin_choice": 2, "cell": {"a": 4.181, "c": 10.576}, "sites": [["Y", "2c", 0.25, 0.25, 0.2652], ["Fe", "2a", 0.75, 0.25, 0], ["Sb", "2b", 0.75, 0.25, 0.5], ["Sb", "2c", 0.25, 0.25, 0.8367]], "relaxed_in": "r²SCAN", "starting_structure": "a calculated one from the Alexandria database"}, "ground_state": {"method": "r²SCAN", "program": "our DFT code", "energy_above_hull_meV_per_atom": 108, "magnetic_order": "ferromagnetic", "kind_of_order_is_decided_in_this_method": false}, "notes_on_the_results": {"notes": ["Part of Y 4d lies far down, among the s bands, which pull its lower mark down to −8.2 eV, so that isn't given as a value.", "Within 1.5 eV of the Fermi level the density of states, per eV and atom and averaged over about 0.1 eV, is highest (1.29) at +1.10 eV. It stays above half of that from +0.83 to +1.43 eV. Within 1.5 eV of the Fermi level it is lowest (0.20) at +0.30 eV.", "The remaining notes are on the crystal's structure and ground state.", "The magnetic order is undecided, since the lowest states are too close to rank with confidence."]}, "run_times": {"this_property": ["Our DFT code, r²SCAN single point with density of states (8 atoms, 324 k-points, 1,792-point k-mesh for the density of states, spin-polarised): 70 s on 16 vCPUs (Intel Xeon)."]}}